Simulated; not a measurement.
{"material": "amorphous Zr₆₅W₁₄Cu₁₂Si₉", "family": "amorphous metals", "design": {"base": "Zr", "second": "Cu", "second_percent": 12, "third": "W", "third_percent": 14, "fourth": "Si", "fourth_percent": 9}, "nominal_atomic_percent": {"Cu": 12.0, "Si": 9.0, "W": 14.0, "Zr": 65.0}, "method": "The learned potential PET-MAD-S 1.6 cooled 6 melts of about 100 atoms (starting temperature 2500 to 2900 K) at 28 to 31 K/ps, with its pressure corrected to DFT's, to 45% of their starting temperature, and then to 300 K in a few ps. r²SCAN then relaxed each glass's atoms and volume at 0 K. So fast a quench leaves more disorder than a real glass has, and the composition may really crystallise or unmix. VASP then calculated the cells in r²SCAN at one k-point, without spin. A cell counts as relaxed if no force is over 0.15 eV/Å. For the moduli, our DFT code relaxed the atoms of each cell further, to a tolerance of 0.01 eV/Å, in r²SCAN at one k-point, at VASP's volume and with spin treated as in VASP. In the cells that gave moduli, atoms moved by up to 0.54 Å, so some of the moduli are of a slightly different structure from the other values'. Our DFT code then relaxed the atoms again under each of six strains, at ±1%. A cell gives no moduli if an atom then moves by over 0.15 Å. The cells that stay elastic may be stiffer than the others. One k-point is coarse for a metal, so a finer mesh could move the moduli either way. The moduli are Voigt's averages, an upper bound. Neighbours are counted within the mean of their solid-angle shells, and their means are over the atoms. The mean bond length averages each kind of bond's median. The formation energy is from the elements' crystals and molecules, whose runs had their own cutoff and k-meshes, with no correction.", "check_against_measurements": {"summary": "Against measurements on amorphous metals, this method's mean error, and its root-mean-square error in a change, were: density 3% high and 9% (31 cases); Young's modulus 9% low and 17% (58 cases, and 2 with no value). Over amorphous materials of all sorts, they were 1% high and 2% for 50 bond lengths, and 1% high and 13% for 53 coordination numbers. No formation energy or thermal conductivity was compared. Magnetisations were compared almost only for alloys rich in Fe, Co and Ni. The spins start parallel, so a dilute alloy can keep a moment here and really be no ferromagnet, as Co₄₅Y₅₅ did, with 0.12 T. Moduli for which DFT relaxed the atoms under strain, as here, weren't compared with measurements. In those that were, a learned potential proposed how the atoms shift, which relaxes them less fully, and so gives stiffer values. So this record's method is probably further below measured moduli, on average, than that comparison shows.", "properties": {"density": {"bar": "missed, with an error in a change of 9%, against a bar of 5.5% and 80% for predicting no change", "least_change_taken_as_resolved": "10%"}, "Young's modulus": {"bar": "unchecked", "least_change_taken_as_resolved": "22%"}}}, "caution": "Some of these results are doubtful; see the notes after them.", "density_g_per_cm3": {"mean": 7.903, "standard_error": 0.005, "cells": 6}, "youngs_modulus_gpa": {"mean": 79.381, "standard_error": 2.551, "cells": 4}, "mean_coordination": {"mean": 12.123, "standard_error": 0.023, "cells": 6}, "mean_bond_length_angstrom": {"mean": 3.048, "standard_error": 0.001, "cells": 6}, "formation_energy_ev_per_atom": {"mean": -0.044, "standard_error": 0.003, "cells": 6}, "reuss_lower_bound_on_youngs_modulus_gpa": 75.108, "neighbours": {"Cu": {"Cu": {"number": 1.167, "median_distance_angstrom": 2.551}, "Si": {"number": 0.403, "median_distance_angstrom": 2.575}, "W": {"number": 1.042, "median_distance_angstrom": 2.754}, "Zr": {"number": 7.736, "median_distance_angstrom": 2.855}}, "Si": {"Cu": {"number": 0.537, "median_distance_angstrom": 2.575}, "Si": {"number": 0.111, "median_distance_angstrom": 3.494}, "W": {"number": 1.185, "median_distance_angstrom": 2.616}, "Zr": {"number": 7.759, "median_distance_angstrom": 2.826}}, "W": {"Cu": {"number": 0.893, "median_distance_angstrom": 2.754}, "Si": {"number": 0.762, "median_distance_angstrom": 2.616}, "W": {"number": 1.31, "median_distance_angstrom": 2.702}, "Zr": {"number": 8.667, "median_distance_angstrom": 3.016}}, "Zr": {"Cu": {"number": 1.428, "median_distance_angstrom": 2.855}, "Si": {"number": 1.074, "median_distance_angstrom": 2.826}, "W": {"number": 1.867, "median_distance_angstrom": 3.016}, "Zr": {"number": 8.538, "median_distance_angstrom": 3.243}}}, "notes_on_the_results": {"remarks": ["Cell 1 gave no elastic constants. An atom moved by over 0.15 Å under a strain of 1%, which doesn't count as elastic.", "Cell 5 gave no elastic constants. An atom moved by over 0.15 Å under a strain of 1%, which doesn't count as elastic.", "For Si–Si, over half of the pairs counted lie more than 0.4 Å beyond the sum of their covalent radii, so the figures may take in near contacts as well as bonds."]}, "run_times": ["tight r²SCAN relaxation in our DFT code, 6 runs (100 atoms): 65 to 210 s each on 16 vCPUs (AMD EPYC, Intel Xeon).", "r²SCAN relaxations in our DFT code at a strain of each sign, 26 runs (100 atoms): 64 to 190 s each on 16 vCPUs (AMD EPYC, Intel Xeon)."]}